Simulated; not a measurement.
{"formula": "Zr2MnZn3", "space_group": "R-3m", "property": "altermagnetism and spin splitting", "method": {"name": "r²SCAN", "program": "dft", "known_error": "Its classing of a given order agreed with a second analysis for all 137 antiferromagnets in our tests, so it is as sure as the calculated order and structure."}, "notes": ["The remaining notes are on the crystal's structure and ground state.", "r²SCAN can give a metal moments that are too large, or that the real one lacks, and can choose the wrong order."], "structure": {"cell": {"a": 5.199, "c": 12.846}, "sites": [["Zr", "6c", 0, 0, 0.3723], ["Mn", "3a", 0, 0, 0], ["Zn", "9d", 0.5, 0, 0.5]], "relaxed_in": "r²SCAN", "starting_structure": "a calculated one from the Alexandria database"}, "values": {"is_altermagnet": false, "largest_spin_moment_within_a_sphere_μB": 3.63}, "ground_state": {"method": "r²SCAN", "program": "dft", "energy_above_hull_meV_per_atom": 0, "magnetic_order": "antiferromagnetic"}, "notes_on_the_results": {"notes": ["In the calculated order, spins are parallel out to 5.20 Å, and opposed in all of the Mn–Mn pairs at 5.23 Å and in all at 7.37 Å. The real crystal's pattern can be another.", "It isn't an altermagnet, since a translation takes one spin's atoms to the other's, which makes the two spins' bands the same at every k-point. None of the orders that were searched is one."]}}